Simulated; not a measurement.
{"formula": "C6H13NO4", "space_group": "P2/c", "property": "relaxed structure and formation energy", "method": {"name": "r²SCAN+rVV10", "program": "dft", "known_error": "On molecular and organic crystals with hydrogen in our tests, none with a Hubbard U, it put 14 formation energies 0.1 eV per atom below their measured enthalpies, and made volumes 5% too small, on average. Its competing phases and elements may have used one too. Put on one zero, their energies agreed within 0.13 meV per atom in nine of ten, but about one magnetic run in fifty ended in another state."}, "notes": ["The hull is built from a list of measured and predicted phases of these elements, in the same method. Most of those were relaxed by a learned potential and then loosely by DFT, which in a few left the potential's cell as it was.", "The formation energy leaves out zero-point energy, which matters with so much hydrogen, and in our tests those of compounds rich in N–H bonds lay 0.06 to 0.19 eV per atom below their measured enthalpies.", "An organic compound can lie far above the hull and still keep, since its bonds change only over high barriers.", "The groups are judged by their atoms' distances, and leave out bonds to metals.", "A label such as C1 counts that element's sites, in the structure's order.", "The formation energy is relative to graphite, H₂ molecules, O₂ molecules and N₂ molecules.", "The gap in r²SCAN+rVV10 is typically 20 to 30% too narrow, by our tests."], "caution": "Some of these results are doubtful; see the notes after them.", "structure": {"cell": {"a": 6.652, "b": 5.51, "c": 13.325, "beta": 117.97}, "sites": [["C", "4g", 0.0437, 0.3735, 0.0265], ["C", "4g", 0.3398, 0.2517, 0.8842], ["C", "4g", 0.3972, 0.0995, 0.8069], ["H", "2a", 0, 0, 0], ["H", "4g", 0.2211, 0.398, 0.838], ["H", "4g", 0.2605, 0.137, 0.9225], ["H", "4g", 0.2481, 0.0124, 0.7393], ["H", "4g", 0.3765, 0.3635, 0.6908], ["H", "4g", 0.4934, 0.3311, 0.9524], ["H", "4g", 0.4791, -0.0414, 0.6463], ["O", "4g", 0.0813, 0.1977, 0.5336], ["O", "4g", 0.2187, 0.3565, 0.1178], ["N", "2f", 0.5, 0.7494, 0.25]], "relaxed_in": "r²SCAN+rVV10", "before_relaxation": {"source": "a measured one from the Crystallography Open Database", "space_group": "P2/c", "cell": {"a": 7.053, "b": 5.546, "c": 13.739, "beta": 119.5}, "sites": [["C", "4g", 0.0445, 0.3745, 0.0243], ["C", "4g", 0.3252, 0.2668, 0.8662], ["C", "4g", 0.4048, 0.114, 0.805], ["H", "2a", 0, 0, 0], ["H", "4g", 0.2152, 0.3749, 0.8147], ["H", "4g", 0.2645, 0.1661, 0.9008], ["H", "4g", 0.2846, 0.0198, 0.749], ["H", "4g", 0.3922, 0.357, 0.6981], ["H", "4g", 0.4444, 0.3581, 0.9226], ["H", "4g", 0.486, 0.003, 0.643], ["O", "4g", 0.0736, 0.2015, 0.5348], ["O", "4g", 0.2155, 0.3564, 0.1115], ["N", "2f", 0.5, 0.7384, 0.25]]}}, "values": {"formation_energy_eV_per_atom": -0.514, "energy_above_hull_meV_per_atom": 110, "cohesive_energy_eV_per_atom": 4.38, "band_gap_eV": 3.62, "gap_is_direct": false, "least_direct_gap_eV": 3.71, "density_g_per_cm3": 1.26, "volume_Å3_per_atom": 8.99, "magnetic_order": "none", "covalent_groups_of_non_metals_per_formula_unit": {"C2HO4": 1, "C4H12N": 1}, "dimensions_of_bonding": 1, "is_polar": false, "nearest_neighbours_Å": {"H–N": 1.04, "C–H": 1.09, "H–O": 1.21, "C–O": 1.23}, "neighbours": {"C1": "2 O at 1.23 and 1.28 Å (127° apart) and 1 C at 1.55 Å", "C2": "3 H at 1.09 Å and 1 C at 1.51 Å", "C3": "2 H at 1.09 Å (108° apart), 1 N at 1.49 Å and 1 C at 1.51 Å (N–C–C 111°)", "H1": "2 O at 1.21 Å (180° apart)", "H2, H3, H4, H6 and H7": "1 C at 1.09 Å", "H5": "1 N at 1.04 Å, facing 1 O at 1.86 Å (N–H···O 161°)", "O1": "1 H at 1.21 Å and 1 C at 1.28 Å", "O2": "1 C at 1.23 Å", "N": "2 H at 1.04 Å (106° apart) and 2 C at 1.49 Å (C–N–C 112°)"}, "lowest_mixture_of_other_formulas": [{"formula": "H2O", "space_group": "R-3", "share_of_atoms": 0.375, "formation_energy_eV_per_atom": -1.067, "structure_is_from": "the Materials Project"}, {"formula": "NH3·H2O", "space_group": "Pbca", "share_of_atoms": 0.292, "formation_energy_eV_per_atom": -0.675}, {"formula": "C", "share_of_atoms": 0.229}, {"formula": "CH4", "space_group": "I-43m", "share_of_atoms": 0.104, "formation_energy_eV_per_atom": -0.258, "structure_is_from": "the Materials Project"}], "energy_above_that_mixture_meV_per_atom": 110}, "measured": ["Measured at 298 K: a = 7.053 Å, b = 5.546 Å, c = 13.739 Å and β = 119.50° (Ejsmont, Acta Crystallographica E, 2006; COD 2211746). The relaxed volume is 7.8% smaller. In the measured cell, the relaxed fractional coordinates put every atom but H within 0.24 Å of its measured place, and every H within 0.42 Å. A measured place of H is often rough, above all where it was found with X-rays, which hardly see H and put it too near the atom that it is bonded to.", "Measured: volume 9.75 Å³/atom (298 K, diffraction).", "Measured: volume 9.14 Å³/atom (220 K, diffraction)."], "notes_on_the_results": {"notes": ["DFT reaches this structure both by itself and after a learned potential has taken the relaxation's first steps. No distortion of lower symmetry was looked for, except any that an order of spins or orbitals brings, so the crystal may be unstable against one.", "Its volume ends 8% smaller than in the measured structure from which it began. The calculation leaves out thermal and zero-point expansion.", "The strongest bonds, judged by their lengths, form chains and separate C₄H₁₂N groups, and the shortest contact between those is H–O at 1.86 Å. Between atoms other than H it is O–N at 2.86 Å.", "Learned potentials relaxed some other structures of this formula and put them higher, and DFT didn't calculate them, so one may still be lower. The nearest is in space group P2_1/c, and is estimated to lie about 15 meV per atom higher.", "The relaxed crystal is itself among the listed phases, and the Materials Project or the COD lists a sample in its space group.", "No moments survive from a start with parallel spins.", "The band gap is indirect, from the zone-boundary point k = (0.5, 0.5, 0) to the zone-boundary point k = (0.5, 0, 0). The least direct gap lies at the zone-boundary point k = (0.5, 0, 0). Here k is in the reciprocal axes of the conventional cell."]}, "run_times": {"relaxation_and_ground_state": ["The learned potential PET-MAD, first guess at the structure, which DFT may not use (48 atoms): 27 s on 4 vCPUs (AMD EPYC).", "r²SCAN+rVV10 single point, 2 runs (48 atoms, 24 k-points, spin-polarised): 10 to 12 s each on 16 vCPUs (AMD EPYC).", "r²SCAN+rVV10 relaxation, 5 runs (48 atoms): from 10 s (24 k-points, 2 steps) to 22 s (24 k-points, 14 steps) on 16 vCPUs (AMD EPYC), summing to 73 s.", "r²SCAN+rVV10 single point with band energies, 2 runs (48 atoms, 24 k-points): 10 s (bands at 43 k-points) and 12 s (bands at 56 k-points) on 16 vCPUs (AMD EPYC).", "Together these used 33 vCPU-minutes."]}}